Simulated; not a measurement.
{"formula": "Ni2CrV3(PO4)6", "space_group": "P1", "property": "band gap and magnetic moments under pressure", "method": {"name": "r²SCAN+U (U = 2.4 eV on Ni, 1 eV on Cr and 1 eV on V), from cells of slightly less and more volume with the shape and atoms relaxed, at 0 K", "program": "dft", "known_error": "In our tests of r²SCAN on nine mostly stiff crystals without moments, the gap's dE/d ln V was on average 1.0 eV from the measured one and its dE/dP 7 meV per GPa, though a soft crystal's error per GPa can be many times that, and those tests say nothing of a magnet's slopes."}, "notes": ["The remaining notes are on the crystal's structure and ground state.", "In our tests on oxides, the gap in r²SCAN with a U missed measured ones by 0.5 eV on average, and was about as often too wide as too narrow.", "r²SCAN+U can choose the wrong magnetic order, or give one to a crystal that really has none.", "With a U, an order of the d orbitals can distort a crystal far more than it really does."], "caution": "The crystal's structure or ground state is in some doubt; see the notes after the results.", "values": {"gap_slope_with_pressure_meV_per_GPa": null, "gap_slope_with_log_volume_eV": null, "least_direct_gap_slope_with_log_volume_eV": null, "log_moment_slope_with_log_volume": null, "hydrostatic_bulk_modulus_GPa": null}, "structure": {"cell": {"a": 8.337, "b": 8.346, "c": 8.366, "alpha": 61.11, "beta": 61.24, "gamma": 61.25}, "sites": [["Ni", "1a", 0, 0, 0], ["Ni", "1a", 0.4992, 0.4996, 0.5007], ["Cr", "1a", 0.8599, 0.86, 0.8608], ["V", "1a", 0.142, 0.1385, 0.14], ["V", "1a", 0.3558, 0.3566, 0.3583], ["V", "1a", 0.6422, 0.6427, 0.6442], ["P", "1a", 0.0429, 0.7493, 0.4603], ["P", "1a", 0.2488, 0.5432, 0.9567], ["P", "1a", 0.4584, 0.0423, 0.749], ["P", "1a", 0.544, 0.9554, 0.2498], ["P", "1a", 0.749, 0.4586, 0.044], ["P", "1a", 0.9552, 0.2496, 0.5451], ["O", "1a", 0.0077, 0.8123, 0.6178], ["O", "1a", 0.0522, 0.9086, 0.261], ["O", "1a", 0.0907, 0.7424, 0.9456], ["O", "1a", 0.1168, 0.3206, 0.5005], ["O", "1a", 0.185, 0.3849, 0.9916], ["O", "1a", 0.2432, 0.5872, 0.4393], ["O", "1a", 0.2595, 0.051, 0.9061], ["O", "1a", 0.3197, 0.4973, 0.1174], ["O", "1a", 0.3868, 0.9919, 0.1836], ["O", "1a", 0.4123, 0.5609, 0.7577], ["O", "1a", 0.4393, 0.2426, 0.5862], ["O", "1a", 0.4978, 0.1163, 0.3205], ["O", "1a", 0.5042, 0.8827, 0.6755], ["O", "1a", 0.5604, 0.7562, 0.4135], ["O", "1a", 0.5861, 0.4383, 0.2436], ["O", "1a", 0.6165, 0.0065, 0.8123], ["O", "1a", 0.6763, 0.5041, 0.8843], ["O", "1a", 0.7427, 0.945, 0.0914], ["O", "1a", 0.7555, 0.4131, 0.5641], ["O", "1a", 0.8121, 0.6165, 0.0091], ["O", "1a", 0.8835, 0.6764, 0.5044], ["O", "1a", 0.9079, 0.2596, 0.053], ["O", "1a", 0.9445, 0.0913, 0.7442], ["O", "1a", 0.9925, 0.1873, 0.3868]], "relaxed_in": "r²SCAN+U (U = 2.4 eV on Ni, 1 eV on Cr and 1 eV on V)", "starting_structure": "a calculated one from the Materials Project"}, "ground_state": {"method": "r²SCAN+U", "program": "dft", "energy_above_hull_meV_per_atom": 17, "band_gap_eV": 0.3, "magnetic_order": "ferromagnetic", "kind_of_order_is_decided_in_this_method": false}, "notes_on_the_results": {"notes": ["Under pressure the cell's shape doesn't follow smoothly, so the numbers that follow may be far off, and don't count as results. With 1% less and more volume (steps of 0.01 in ln V), and the shape and atoms relaxed, in the same magnetic order, the pressure changes by +1.55 and −1.48 GPa, which is a bulk modulus of 152 GPa. Each 1% of volume changes a by 0.37%, b by 0.40% and c by 0.38%, and the angles too. The r²SCAN+U gap changes by −18 meV when squeezed and by +19 meV when stretched, so dE/d ln V is 1.89 eV and dE/dP is −12.5 meV per GPa. The least direct gap changes by −18 meV when squeezed and by +19 meV when stretched, so its dE/d ln V is 1.87 eV and its dE/dP is −12.3 meV per GPa. The integral of the spin density's size, which is 0.32 μB per atom, changes by −0.08% when squeezed and by +0.09% when stretched, so d ln m/d ln V is 0.09. The net moment doesn't change.", "The remaining notes are on the crystal's structure and ground state.", "The crystal's structure is within 0.1 Å of space group R3.", "The crystal's relaxation began in space group R3 with 36 atoms in the primitive cell, and didn't keep that symmetry.", "The magnetic order is undecided, since the lowest states are too close to rank with confidence."]}, "run_times": {"this_property": ["r²SCAN+U relaxation in a fixed cell, 11 runs (36 atoms, 5×5×5 k-mesh, spin-polarised): from 3.0 min (1 step) to 28 min (12 steps) on 16 vCPUs (AMD EPYC), summing to 2.0 h.", "r²SCAN+U single point with band energies, 3 runs (36 atoms, 5×5×5 k-mesh, spin-polarised): from 3.7 min to 4.9 min (both of those: bands at 231 k-points) on 16 vCPUs, summing to 13 min.", "Together these used 36 vCPU-hours."]}}